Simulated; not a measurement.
{"formula": "Ti2Cr4Zn3C3", "space_group": "C2/c", "property": "plasma frequency and Fermi velocity", "method": {"name": "r²SCAN", "program": "The DFT code and BoltzTraP2 26.3.1", "known_error": "In our tests on 28 metals, its plasma frequencies missed the measured ones by 13% in the median and were mostly too high, most of all in the magnets Fe and FeSn, at 1.7 and 2.6 times the measured."}, "notes": ["BoltzTraP2 interpolated the bands from 1528 irreducible k-points. The sums over the Fermi surface are at 300 K, without spin–orbit coupling. The plasma frequency is Drude's, unscreened. All electrons are taken to have one mean free path λ, which isn't calculated. Correlations that make electrons heavier are left out.", "These are the figures of the magnetic order that is given, and can change much with that order.", "The remaining notes are on the crystal's structure and ground state.", "r²SCAN puts the magnetic metals Cr, Fe and Co too low in energy beside many of their compounds, so one that has been made can seem unstable, most of all where that element is among its competing phases.", "r²SCAN can give a metal moments that are too large, or that the real one lacks, and can choose the wrong order."], "values": {"plasma_frequency_eV": 1.21, "rms_fermi_velocity_1e5_m_per_s": 1.7, "resistivity_times_mean_free_path_1e-16_ohm_m2": 66.8, "lowest_plasma_frequency_eV": 1.06, "highest_plasma_frequency_eV": 1.35, "resistivity_times_mean_free_path_along_best_axis_1e-16_ohm_m2": 59.0, "resistivity_times_mean_free_path_along_worst_axis_1e-16_ohm_m2": 72.6}, "structure": {"cell": {"a": 8.82, "b": 5.091, "c": 13.13, "beta": 103.1}, "sites": [["Ti", "8f", 0.0476, 0.081, 0.9006], ["Cr", "8f", 0.1094, 0.4125, 0.0774], ["Cr", "8f", 0.226, 0.4186, 0.4226], ["Zn", "4e", 0, 0.459, 0.25], ["Zn", "8f", 0.2291, 0.1448, 0.2509], ["C", "4c", 0.25, 0.25, 0], ["C", "8f", 0.0826, 0.2479, 0.5]], "relaxed_in": "r²SCAN", "starting_structure": "a calculated one from the Open Quantum Materials Database"}, "ground_state": {"method": "r²SCAN", "program": "dft", "energy_above_hull_meV_per_atom": 85, "magnetic_order": "antiferromagnetic"}, "notes_on_the_results": {"notes": ["The plasma frequency is 1.35 eV at 3° from a, 1.22 along b and 1.06 at 3° from the normal to the ab plane, with a root mean square of 1.21. On their own k-mesh, these sums have 0.23 states per eV and atom at the Fermi level.", "The resistivity times λ is 59.0 × 10⁻¹⁶ Ω m² at 15° from a, 70.4 at 15° from the normal to the ab plane and 72.6 along b, with a harmonic mean of 66.8."]}, "run_times": {"this_property": ["r²SCAN single point with band energies, 9 runs (24 atoms, 300 k-points, spin-polarised): from 83 s (bands at 82 k-points) to 4.6 min (bands at 198 k-points) on 16 vCPUs, summing to 28 min.", "BoltzTraP2, band interpolation and Boltzmann transport, 4 runs (24 atoms, 16 bands): from 4 s (82 irreducible k-points) to 15 s (1,528 irreducible k-points) on 4 vCPUs (AMD EPYC), summing to 31 s.", "Together these used 7.4 vCPU-hours."]}}